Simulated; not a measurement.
{"material": "Rh(111) on SrO(001) (rock salt structure)", "family": "metal films on oxides and halides", "design": {"metal": "Rh(111)", "substrate": "SrO(001)"}, "interface": "Rh(111) on SrO(001) (rock salt structure)", "metal_structure": "fcc", "model": "A clean film on a clean face, at 0 K. It is strained to a common cell with at least six of its atoms to a layer, and never to a smaller one or a multiple of that, even where the two lattices match, so it usually meets the face at many different sites. The work of adhesion is the work to part them, or twice the metal's surface energy if that is less. The contact angle follows from it by the Young–Dupré equation.", "method": "r²SCAN+rVV10 with PAW at 450 eV, in the DFT code. The learned potential PET-MAD searched for the face's reconstruction and the film's placing, and DFT relaxed the lowest that it found, with the ceramic's lower half held and the film's outer layers rigid. There is no dipole correction. Each material's crystal and surface energy, and an insulator's band edges, were calculated once beforehand, and aren't among this design's timed runs.", "check_against_measurements": {"summary": "The work of adhesion was compared with published wetting, mostly read at second hand (Harding 1970, Ogino 1973, Li 1992, Gladkikh 2015, and others). Nearly all is of liquid drops, whose works were divided by 0.78, the median ratio of the liquids' measured tensions to the calculated surface energies. On 46 pairs, changes were 0.73 J/m² off, against 0.84 for predicting none, but changes of substrate alone were no better than predicting none, and Fe, Co and Ni on silica came out about 1 J/m² too low. So the least change is supported only for a change of metal. A single contact angle, fitted to all pairs, does better, at 0.60. Pairs that reacted in the laboratory were left out, though some are allowed here, such as Ti on MgO. The angle was not scored, and the height and the barrier are unchecked. Three pairs that were found later, on Y₂O₃ and BaTiO₃, were missed by 0.4 to 0.6 J/m², and leave those figures nearly as they are. Only 16 of the listed crystals were compared, so the rest are unchecked, as are films of Sb, Bi and compounds.", "properties": {"work of adhesion": {"bar": "missed, with an error in a change of 0.73 J/m² where at most 0.45 was allowed, and 73% of signs right where 80% were needed", "least_change_taken_as_resolved": "0.8 J/m²"}}, "failed": {"a work of adhesion's change between two substrates": "an error in a change of 0.68 J/m², against a bar of 0.45 and 0.60 for predicting no change"}}, "work_of_adhesion_J_per_m2": 1.07, "work_to_part_J_per_m2": 1.07, "work_to_part_before_sides_relax_J_per_m2": 1.65, "work_to_part_by_PET_MAD_J_per_m2": 0.79, "given_back_as_sides_relax_J_per_m2": {"film": 0.34, "ceramic": 0.24}, "contact_angle_degrees": 127, "metal_surface_energy_J_per_m2": 2.67, "ceramic_surface_energy_mean_of_both_faces_J_per_m2": 0.76, "first_layer_above_highest_ceramic_atom_angstrom": 2.5, "first_layer_to_nearest_ceramic_atom": {"Rh–O": {"least_angstrom": 2.12, "mean_angstrom": 3.19, "film_atoms": 15, "film_atoms_near_the_least": 3, "near_means_within_angstrom": 0.35}, "Rh–Sr": {"least_angstrom": 2.91, "mean_angstrom": 3.2, "film_atoms": 15, "film_atoms_near_the_least": 9, "near_means_within_angstrom": 0.35}}, "in_the_top_angstrom_of_a_cell_of_the_bare_face": "1 Sr and 1 O", "area_angstrom2": 92.5, "film_principal_strains": [0.0154, -0.0229], "angle_as_laid_between_film_shortest_in_plane_bond_and_face_shortest_repeat_degrees": 5.2, "k_mesh": [3, 2, 1], "electron_barrier_with_HSE06_edges_eV": 2.46, "ceramic_HSE06_gap_on_its_mesh_eV": 4.79, "barrier_range_over_the_middle_atoms_eV": 0.61, "barrier_definition": "The bulk's HSE06 conduction edge, lined up on the electrostatic potential at the slab's middle atoms, less the slab's r²SCAN+rVV10 Fermi level. The range is the span of those atoms' line-ups. That span is between single sites of a thin, relaxed slab, and isn't the mean's error. In 173 test designs the innermost atoms alone moved the mean by at most about 0.25 eV.", "bulk_HSE06_and_r2SCAN_edges_seconds_on_16_CPUs": 6, "structure_relaxed_by_PET_MAD": {"cell_angstrom": [[3.635, 7.269, 0.0], [-10.904, 3.635, 0.0], [0.0, 0.0, 28.153]], "elements": ["O", "O", "O", "O", "O", "O", "O", "Sr", "Sr", "Sr", "Sr", "Sr", "Sr", "Sr", "O", "O", "O", "O", "O", "O", "O", "Sr", "Sr", "Sr", "Sr", "Sr", "Sr", "Sr", "O", "O", "O", "O", "O", "O", "O", "Sr", "Sr", "Sr", "Sr", "Sr", "Sr", "Sr", "O", "O", "O", "O", "O", "O", "O", "Sr", "Sr", "Sr", "Sr", "Sr", "Sr", "Sr", "Rh", "Rh", "Rh", "Rh", "Rh", "Rh", "Rh", "Rh", "Rh", "Rh", "Rh", "Rh", "Rh", "Rh", "Rh", "Rh", "Rh", "Rh", "Rh", "Rh", "Rh", "Rh", "Rh", "Rh", "Rh", "Rh", "Rh", "Rh", "Rh", "Rh", "Rh", "Rh", "Rh", "Rh", "Rh", "Rh", "Rh", "Rh", "Rh", "Rh", "Rh", "Rh", "Rh", "Rh", "Rh", "Rh", "Rh", "Rh", "Rh", "Rh", "Rh", "Rh", "Rh", "Rh", "Rh", "Rh", "Rh", "Rh", "Rh", "Rh"], "positions_angstrom": [[-5.452, 5.451, 5.555], [-5.452, 9.086, 5.555], [-1.817, 5.451, 5.555], [-1.817, 9.086, 5.555], [-9.087, 5.451, 5.555], [1.817, 5.451, 5.555], [-1.817, 1.817, 5.555], [-7.27, 3.634, 5.5], [-7.27, 7.269, 5.5], [-3.635, 3.634, 5.5], [-3.635, 7.269, 5.5], [-7.27, 10.904, 5.5], [-0.0, 3.634, 5.5], [-0.0, 7.269, 5.5], [-7.27, 3.635, 8.036], [-7.27, 7.27, 8.036], [-3.635, 3.635, 8.036], [-3.635, 7.27, 8.036], [0.0, 0.0, 8.036], [0.0, 3.635, 8.036], [0.0, 7.27, 8.036], [-5.452, 5.452, 8.036], [-5.452, 9.087, 8.036], [-1.817, 5.452, 8.036], [-5.452, 1.817, 8.036], [-9.087, 5.452, 8.036], [1.817, 5.452, 8.036], [-1.817, 1.817, 8.036], [-5.448, 5.485, 10.644], [-5.485, 9.066, 10.702], [-1.847, 5.475, 10.637], [-5.482, 1.775, 10.633], [-9.079, 5.452, 10.646], [1.9, 5.455, 10.69], [-1.776, 1.788, 10.619], [-7.266, 3.615, 10.616], [-7.256, 7.266, 10.659], [-3.621, 3.615, 10.6], [-3.63, 7.256, 10.647], [-0.003, 0.011, 10.63], [0.003, 3.647, 10.622], [-0.001, 7.262, 10.632], [-7.276, 3.603, 13.015], [-7.174, 7.199, 13.446], [-3.616, 3.596, 13.004], [-3.724, 7.227, 13.48], [-10.874, 3.729, 13.498], [0.037, 3.658, 13.025], [0.01, 7.261, 13.05], [-5.422, 5.279, 13.217], [-5.401, 9.16, 13.3], [-1.772, 5.398, 13.287], [-1.764, 9.072, 13.276], [-9.069, 5.493, 13.224], [1.728, 5.472, 13.323], [-1.861, 1.867, 13.244], [-11.01, 8.788, 16.188], [-9.786, 11.199, 16.134], [-12.424, 10.982, 16.164], [-14.99, 10.774, 15.55], [-8.548, 13.626, 16.178], [-11.237, 13.442, 16.158], [-13.906, 13.171, 16.18], [-16.575, 12.822, 16.218], [-8.332, 8.97, 16.221], [-10.076, 15.817, 16.184], [-12.756, 15.611, 16.184], [-15.388, 15.304, 16.11], [-7.163, 11.293, 15.579], [-14.211, 17.804, 15.503], [-5.916, 13.879, 16.152], [-9.602, 8.15, 18.339], [-8.363, 10.613, 18.258], [-11.05, 10.334, 18.309], [-13.735, 10.11, 18.271], [-7.168, 12.982, 18.291], [-9.836, 12.766, 18.302], [-12.507, 12.529, 18.304], [-15.174, 12.263, 18.315], [-17.84, 12.024, 18.34], [-8.639, 15.186, 18.324], [-11.314, 14.964, 18.333], [-13.976, 14.714, 18.326], [-16.636, 14.47, 18.273], [-12.74, 17.176, 18.225], [-15.394, 16.89, 18.233], [-8.205, 7.521, 20.466], [-6.994, 9.944, 20.466], [-9.659, 9.702, 20.466], [-12.325, 9.46, 20.466], [-5.782, 12.367, 20.466], [-8.448, 12.125, 20.466], [-11.113, 11.883, 20.466], [-13.778, 11.64, 20.466], [-16.444, 11.398, 20.466], [-7.236, 14.548, 20.466], [-9.902, 14.306, 20.466], [-12.567, 14.064, 20.466], [-15.232, 13.821, 20.466], [-11.355, 16.487, 20.466], [-14.021, 16.244, 20.466], [-10.952, 8.813, 22.654], [-9.74, 11.236, 22.654], [-12.405, 10.994, 22.654], [-15.071, 10.752, 22.654], [-8.528, 13.66, 22.654], [-11.194, 13.417, 22.654], [-13.859, 13.175, 22.654], [-16.525, 12.933, 22.654], [-8.286, 9.056, 22.654], [-9.982, 15.84, 22.654], [-12.648, 15.598, 22.654], [-15.313, 15.356, 22.654], [-7.074, 11.479, 22.654], [-14.102, 17.779, 22.654], [-5.863, 13.902, 22.654]]}, "structure_relaxed_by_DFT": {"cell_angstrom": [[3.635, 7.269, 0.0], [-10.904, 3.635, 0.0], [0.0, 0.0, 28.153]], "elements": ["O", "O", "O", "O", "O", "O", "O", "Sr", "Sr", "Sr", "Sr", "Sr", "Sr", "Sr", "O", "O", "O", "O", "O", "O", "O", "Sr", "Sr", "Sr", "Sr", "Sr", "Sr", "Sr", "O", "O", "O", "O", "O", "O", "O", "Sr", "Sr", "Sr", "Sr", "Sr", "Sr", "Sr", "O", "O", "O", "O", "O", "O", "O", "Sr", "Sr", "Sr", "Sr", "Sr", "Sr", "Sr", "Rh", "Rh", "Rh", "Rh", "Rh", "Rh", "Rh", "Rh", "Rh", "Rh", "Rh", "Rh", "Rh", "Rh", "Rh", "Rh", "Rh", "Rh", "Rh", "Rh", "Rh", "Rh", "Rh", "Rh", "Rh", "Rh", "Rh", "Rh", "Rh", "Rh", "Rh", "Rh", "Rh", "Rh", "Rh", "Rh", "Rh", "Rh", "Rh", "Rh", "Rh", "Rh", "Rh", "Rh", "Rh", "Rh", "Rh", "Rh", "Rh", "Rh", "Rh", "Rh", "Rh", "Rh", "Rh", "Rh", "Rh", "Rh", "Rh", "Rh"], "positions_angstrom": [[-5.452, 5.451, 5.555], [-5.452, 9.086, 5.555], [-1.817, 5.451, 5.555], [-1.817, 9.086, 5.555], [-9.087, 5.451, 5.555], [1.817, 5.451, 5.555], [-1.817, 1.817, 5.555], [-7.27, 3.634, 5.5], [-7.27, 7.269, 5.5], [-3.635, 3.634, 5.5], [-3.635, 7.269, 5.5], [-7.27, 10.904, 5.5], [-0.0, 3.634, 5.5], [-0.0, 7.269, 5.5], [-7.27, 3.635, 8.036], [-7.27, 7.27, 8.036], [-3.635, 3.635, 8.036], [-3.635, 7.27, 8.036], [0.0, 0.0, 8.036], [0.0, 3.635, 8.036], [0.0, 7.27, 8.036], [-5.452, 5.452, 8.036], [-5.452, 9.087, 8.036], [-1.817, 5.452, 8.036], [-5.452, 1.817, 8.036], [-9.087, 5.452, 8.036], [1.817, 5.452, 8.036], [-1.817, 1.817, 8.036], [-5.455, 5.488, 10.656], [-5.49, 9.063, 10.714], [-1.856, 5.48, 10.652], [-5.488, 1.777, 10.65], [-9.081, 5.458, 10.658], [1.9, 5.459, 10.703], [-1.778, 1.794, 10.632], [-7.267, 3.623, 10.602], [-7.264, 7.262, 10.63], [-3.628, 3.62, 10.583], [-3.64, 7.259, 10.618], [0.002, 0.019, 10.612], [0.001, 3.65, 10.601], [0.001, 7.267, 10.607], [-7.297, 3.612, 13.005], [-7.183, 7.198, 13.528], [-3.633, 3.595, 12.986], [-3.74, 7.231, 13.537], [-10.88, 3.738, 13.54], [0.031, 3.67, 13.001], [0.008, 7.267, 13.023], [-5.434, 5.3, 13.211], [-5.415, 9.147, 13.272], [-1.786, 5.41, 13.234], [-1.771, 9.078, 13.224], [-9.069, 5.496, 13.22], [1.73, 5.484, 13.278], [-1.856, 1.88, 13.208], [-11.024, 8.779, 16.154], [-9.816, 11.203, 16.097], [-12.422, 10.988, 16.129], [-15.004, 10.782, 15.637], [-8.56, 13.645, 16.139], [-11.231, 13.436, 16.112], [-13.896, 13.175, 16.136], [-16.579, 12.89, 16.171], [-8.354, 8.999, 16.181], [-10.063, 15.797, 16.149], [-12.731, 15.584, 16.16], [-15.38, 15.314, 16.089], [-7.173, 11.346, 15.636], [-14.2, 17.789, 15.619], [-5.93, 13.893, 16.121], [-9.597, 8.155, 18.312], [-8.364, 10.599, 18.23], [-11.053, 10.331, 18.285], [-13.733, 10.108, 18.241], [-7.169, 12.975, 18.251], [-9.841, 12.761, 18.279], [-12.515, 12.526, 18.284], [-15.186, 12.256, 18.269], [-17.838, 12.018, 18.295], [-8.64, 15.18, 18.302], [-11.312, 14.954, 18.31], [-13.973, 14.706, 18.301], [-16.634, 14.467, 18.249], [-12.746, 17.168, 18.183], [-15.396, 16.891, 18.215], [-8.206, 7.519, 20.424], [-6.994, 9.942, 20.424], [-9.659, 9.7, 20.424], [-12.325, 9.458, 20.424], [-5.782, 12.365, 20.424], [-8.448, 12.123, 20.424], [-11.113, 11.881, 20.424], [-13.779, 11.638, 20.424], [-16.444, 11.396, 20.424], [-7.236, 14.546, 20.424], [-9.902, 14.304, 20.424], [-12.567, 14.062, 20.424], [-15.233, 13.819, 20.424], [-11.356, 16.485, 20.424], [-14.021, 16.242, 20.424], [-10.952, 8.811, 22.611], [-9.74, 11.234, 22.611], [-12.406, 10.992, 22.611], [-15.071, 10.75, 22.611], [-8.529, 13.658, 22.611], [-11.194, 13.415, 22.611], [-13.86, 13.173, 22.611], [-16.525, 12.931, 22.611], [-8.286, 9.054, 22.611], [-9.982, 15.838, 22.611], [-12.648, 15.596, 22.611], [-15.313, 15.354, 22.611], [-7.075, 11.477, 22.611], [-14.102, 17.777, 22.611], [-5.863, 13.9, 22.611]]}, "notes_on_the_results": {"warnings": ["The ceramic's top, from which the height is taken, is at its highest O, and 0.38 Å above the bare face's. Of the atoms in its outer 1 Å, 3 of 7 O have risen by 0.43 to 0.44 Å, 2 of 7 Sr have risen by 0.11 to 0.12 Å and 1 of 7 O has sunk by 0.11 Å. The rest have kept their heights within 0.1 Å."]}, "run_times": ["search of a film's placings with PET-MAD (116 atoms): 83 s on 16 vCPUs (AMD EPYC).", "r²SCAN+rVV10 relaxation of a slab, 5 runs (56 to 116 atoms): 35 to 368 s each on 16 vCPUs (AMD EPYC, Intel Xeon).", "r²SCAN+rVV10 levels of a slab (116 atoms): 117 s on 16 vCPUs (Intel Xeon)."]}